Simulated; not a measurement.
{"formula": "Ca2GeSiN4", "space_group": "I-4", "property": "point defect", "of": {"defect": "Sb on Ge's site"}, "method": {"name": "r²SCAN supercell at one k-point, searched from several starting structures in PBEsol, relaxed in VASP, given its energies by single points in our DFT code, corrected for its size, and set against HSE06's band edges", "program": "VASP 6.6.1 for the supercells' structures, with our DFT code for their energies, our DFT code for the band edges and the permittivity, and pydefect 0.10.1 for the correction", "known_error": "Twenty donors' levels were 0.15 eV from measured ones on average, but the seven deeper than 0.1 eV were 0.4 off and the worst 1.4; formation energies were 0.5 eV off for Schottky and Frenkel pairs, nearly all in halides, and a like calculation of neutral oxygen vacancies was 0.8 eV off. All those tests but the oxygen vacancies' had VASP's energies for the supercells, and not our DFT code's. The cells weren't relaxed again in our DFT code, which would usually change the energies only slightly. A capture's relaxation and emission peak are more sensitive to that."}, "notes": ["Charges from +1 to −3 were calculated, in a supercell of 64 atoms whose images lie 10.3 Å apart. There, at one mean-value k-point, away from Γ, VASP relaxed 14 defect structures with PBEsol, and then, with r²SCAN, the best at each charge that the defect held. A relaxation stops, often at its first step in the second functional, once it is predicted to gain under 4 meV more in the first or 8 meV in the second, and that gain is counted. One that runs out of steps may have up to 50 meV left. The size correction (after Kumagai and Oba) uses a static permittivity of 11 to 21 by axis.", "The remaining notes are on the crystal's structure and ground state.", "The gap in r²SCAN is typically 20 to 30% too narrow, by our tests."], "caution": "Some of these results are doubtful; see the notes after them.", "values": {"host_band_gap_eV": 5.01, "stable_charges": [1, -1], "further_charges_may_be_stable": true, "transition_levels": [{"charges": "+1/-1", "above_valence_band_eV": 3.06, "below_conduction_band_eV": 1.94}], "formation_energy_with_fermi_level_at_valence_band_top_eV": {"+1": 0.65, "0": 3.93, "-1": 6.78}, "formation_energy_with_fermi_level_in_mid_gap_eV": 3.16, "growth_for_these_energies": {"chemical_potentials_from_elements_at_0_K_eV": {"Sb": -0.84, "Ge": -0.03}, "in_equilibrium_with": ["the phases into which the crystal would decompose, in its place", "solid CaGeN₂ from our own calculations", "solid CaGe₂ from the Materials Project", "solid Ca₂GeN₂ from the Materials Project", "solid Ca₃SbN from the Materials Project"]}, "capture_of_a_carrier": {"charge_before": -1, "captures": "hole", "zero_phonon_line_eV": 2.85, "relaxation_energy_eV": 0.9, "mean_phonon_energy_meV": 59, "huang_rhys_factor": 15.4, "classical_barrier_to_nonradiative_capture_eV": 1.05, "emission_peak_if_radiative_eV": 1.95, "emission_width_at_300_K_eV": 0.6}}, "structure": {"cell": {"a": 5.327, "c": 7.068}, "sites": [["Ca", "2a", 0, 0, 0], ["Ca", "2c", 0, 0.5, 0.25], ["Ge", "2b", 0, 0, 0.5], ["Si", "2d", 0, 0.5, 0.75], ["N", "8g", 0.1591, 0.2599, 0.6295]], "relaxed_in": "r²SCAN", "starting_structure": "a calculated one from the Open Quantum Materials Database"}, "ground_state": {"method": "r²SCAN", "program": "our DFT code", "energy_above_hull_meV_per_atom": 16, "magnetic_order": "none"}, "notes_on_the_results": {"notes": ["Aligned by the mean electrostatic potential, HSE06's valence-band top lies 0.56 eV below r²SCAN's, and its conduction-band bottom 0.11 eV above r²SCAN's, whose gap is 4.34 eV with the supercell's settings. Unless it is said below, a deep level stays put while those edges move, so its depth changes by that edge's shift.", "The formation energies and levels are from single points in our DFT code with r²SCAN, at the same k-point, on the structures that VASP relaxed: the perfect cell's and the defect's at charges of +1, 0, −1, −2 and −3. The elements' energies are our DFT code's too, as the chemical potentials are. The structures, the spins, the orbitals that decide which states count and the relaxation that follows a capture are VASP's. So are r²SCAN's own gap and band edges above, and the energy by which the perfect crystal traps a carrier, which therefore compares only roughly with the energies here.", "The level (+1/−1) takes more than one electron at once (negative U), and there the charge 0 lies 0.21 eV higher.", "At a charge of +1, it has 4 N at 1.98 Å, where Ge had 4 N at 1.86 Å. At a charge of −1, it has 4 N at 2.07 to 2.15 Å, where Ge had 4 N at 1.86 Å, and lies 0.5 Å off the site. At a charge of −3, it has 4 N at 2.25 to 2.29 Å, where Ge had 4 N at 1.86 Å.", "By these energies the crystal can't form from N₂ at 1000 K and 1 bar (−1.03 eV for N), so, of the growths that its competing phases allow, the one that needs the least of that gas is taken, whether or not it is the best. These energies put the crystal 15 meV per atom above its competing phases of other formulas, which is within the functional's error, so it is taken as level with them, which narrows the chemical potentials' range or fixes them.", "At a charge of −1 the defect can capture a hole from the valence-band top, which frees 2.85 eV. The atoms then move, by 2.8 amu^½ Å in mass-weighted distance, and give 0.90 eV to phonons, so the emission peaks at 1.95 eV. Of that relaxation, 0.28 eV is the correction for the cell's size, mostly for the ions' polarisation beyond it. The motion and its forces are only those within the cell. By the forces that set off that motion, the phonons' mean energy is 59 meV, and so the Huang–Rhys factor is 15. That makes the band 0.54 eV wide at half its height in the cold, and 0.60 eV at 300 K. The two states' parabolas cross 1.1 eV up, which is the classical barrier to capture without light. Any error in HSE06's gap passes into these energies. This capture is at the level (0/−1), 2.85 eV above the valence-band top and 2.16 eV below the conduction-band bottom. That isn't among the levels above, since the state at a charge of 0 misses being stable by 0.21 eV where it comes nearest. In that state, with one unpaired electron and 79% of the atoms' spin on two N and one Sb, it has 4 N at 2.03 to 2.07 Å, where Ge had 4 N at 1.86 Å, and lies 0.3 Å off the site. Stiff modes rule the phonons' mean energy, so the Huang–Rhys factor is a lower bound. The hole is taken from its band's edge, though by this method it first traps itself in this crystal, by perhaps 0.23 eV, which would lower the zero-phonon line by as much. In our tests in GaN, this method's emission peaks were 0.15 to 0.9 eV too low.", "At a charge of −3, but for the move of the conduction-band bottom to HSE06's, electrons are bound hardly more deeply than in the perfect crystal, if at all, and may lie on the host. So that charge isn't counted. Whether a charge more negative than −1 is stable isn't known, since that turns on an energy that this method can't give.", "These numbers aren't settled, and are only for information. With the Fermi level at the valence-band top, the formation energy came out at 11.49 eV at a charge of −2 and 15.71 eV at −3. Counted from the valence-band top, the runs put the level (−1/−3) at 4.46 eV.", "Only the nearest neighbours are listed, so longer bonds may be left out. HSE06 often makes so wide a gap too narrow, by a few tenths of an eV or, in the widest, by over 2 eV, so levels may lie further from one edge or both than is given, and one just inside the true gap may be missed. The edges' error also passes into the formation energies of charged states, and of those with a shallow or localised carrier.", "The remaining notes are on the crystal's structure and ground state.", "The crystal lies 16 meV per atom above another structure of this formula, one from our own calculations in space group Pc."]}, "run_times": {"this_property": ["Our DFT code, r²SCAN single point (8 atoms, 108 k-points): 5 s on 4 vCPUs (AMD EPYC).", "Our DFT code, HSE06 single point with band energies (8 atoms, 4×4×4 k-mesh, bands at 2 k-points): 15 s on 16 vCPUs (AMD EPYC).", "Our DFT code, r²SCAN single point with band energies (8 atoms, 6×6×6 k-mesh, bands at 4 k-points): 7 s on 4 vCPUs (AMD EPYC).", "Our DFT code, r²SCAN DFPT Γ-point phonons, permittivity and Born charges with their ground state (8 atoms, 108 k-points, further k-points of its own for the field's response): 13 s on 16 vCPUs (AMD EPYC).", "pydefect, finite-size charge corrections, 16 runs: 2 to 3 s each on 4 vCPUs, summing to 34 s.", "Our DFT code, r²SCAN single point, 6 runs (64 atoms, 1 k-point): from 15 s (charged cell) to 83 s (spin-polarised) on 4 vCPUs (Intel Xeon), summing to 3.0 min.", "Its runs, timed or not, include those on the perfect crystal, and any on an element, but not those behind its hull of competing phases."]}}